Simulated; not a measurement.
{"formula": "K4Ru2OCl10", "space_group": "I4/mmm", "property": "electronic permittivity and Born charges", "method": {"name": "HSE06 perturbation theory, with the ions held, on the structure from r²SCAN+rVV10", "program": "dft", "known_error": "In our tests of HSE06 on 19 crystals without moments, the electronic permittivity was typically 2% from the measured one, and at worst 35% too low."}, "notes": ["The indices and the reflectance, at normal incidence, hold well below the gap and above the vibrations, and the polarisability is by Clausius and Mossotti's relation. A single permittivity is a mean over directions, and the single index and the reflectance follow from the mean electronic permittivity. The principal indices are listed lowest first, and the birefringence is their spread.", "Tensors have x along a and y in the plane of a and b, and a Born tensor is that of the atom at its site's listed position, with a row for each direction of the field. An element's sites are numbered in the structure's order.", "The structure's stability wasn't tested in HSE06."], "caution": "Some of these results are doubtful; see the notes after them.", "values": {"electronic_permittivity": 3.73, "refractive_index": 1.93, "principal_refractive_indices": [1.755, 1.755, 2.24], "birefringence": 0.486, "reflectance_below_the_gap": 0.101, "electronic_polarisability_Å3_per_formula_unit": 47.6, "electronic_permittivity_tensor": [[3.08, 0, 0], [0, 3.08, 0], [0, 0, 5.02]], "born_charges_e": [{"site": "K1", "mean": 1.01, "tensor": [[0.68, 0, 0], [0, 1.6, 0], [0, 0, 0.73]]}, {"site": "K2", "mean": 1.38, "tensor": [[1.26, 0, 0], [0, 1.26, 0], [0, 0, 1.61]]}, {"site": "Ru", "mean": 1.49, "tensor": [[2.0, 0, 0], [0, 2.0, 0], [0, 0, 0.48]]}, {"site": "O", "mean": 1.09, "tensor": [[-0.11, 0, 0], [0, -0.11, 0], [0, 0, 3.49]]}, {"site": "Cl1", "mean": -1.22, "tensor": [[-0.42, 0, 0], [0, -0.42, 0], [0, 0, -2.81]]}, {"site": "Cl2", "mean": -0.8, "tensor": [[-0.98, -0.45, 0], [-0.45, -0.98, 0], [-0.28, -0.28, -0.44]]}]}, "structure": {"cell": {"a": 7.055, "c": 16.827}, "sites": [["K", "4c", 0, 0.5, 0], ["K", "4d", 0, 0.5, 0.25], ["Ru", "4e", 0, 0, 0.1059], ["O", "2a", 0, 0, 0], ["Cl", "4e", 0, 0, 0.2436], ["Cl", "16m", 0.2381, 0.2381, 0.114]], "relaxed_in": "r²SCAN+rVV10", "starting_structure": "a calculated one from the Materials Project"}, "ground_state": {"method": "r²SCAN+rVV10", "program": "dft", "energy_above_hull_meV_per_atom": 0, "magnetic_order": "none"}, "notes_on_the_results": {"notes": ["Where the gap without exact exchange is narrow or closed, as it is here, HSE06's electronic permittivity can be far off.", "The remaining notes are on the crystal's structure and ground state.", "At its size, the gap in r²SCAN+rVV10 is typically 20 to 40% too narrow, by our tests, and can be under half the real one."]}, "run_times": {"this_property": ["HSE06 single point (17 atoms, 3×3×3 k-mesh): 19 s on 16 vCPUs (AMD EPYC).", "HSE06 DFPT permittivity and Born charges with their ground state (17 atoms, 3×3×3 k-mesh, further k-points of its own for the field's response): 47 s on 32 vCPUs (AMD EPYC).", "Together these used 30 vCPU-minutes."]}}